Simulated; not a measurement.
{"formula": "Ba2PdRhO6", "space_group": "C2/m", "property": "magnetic ground state among collinear orders", "method": {"name": "r²SCAN", "program": "dft", "known_error": "On oxides and halides that come out as metals without a U in our tests, it told rightly whether a magnet has a net moment or is an antiferromagnet in 25 of 44, and gave moments to 32 of 38 that have no magnetic order. Its competing phases and elements may have used any of our builds. Put on one zero, their energies agreed within 0.13 meV per atom in nine of ten, but about one magnetic run in fifty ended in another state."}, "notes": ["The moments are spins alone, and a site's is that within a sphere whose radius is about 0.4 of its atom's shortest bond. That holds only a third to three quarters of a 4d or 5d ion's spin.", "A label such as Rh1 counts that element's sites, in the structure's order.", "Without a U, r²SCAN can turn an insulating oxide or halide with moments into a metal.", "r²SCAN can give a metal moments that are too large, or that the real one lacks, and can choose the wrong order."], "caution": "Some of these results are doubtful; see the notes after them.", "values": {"magnetic_order": "ferromagnetic", "kind_of_order_is_decided_in_this_method": true, "net_moment_μB_per_formula_unit": 1.0, "magnetisation_T": 0.084, "site_moments_μB": {"Rh1": 0.77, "Rh2": 0.13, "O3": 0.14, "O1": 0.08}, "spin_polarisation_at_fermi_level_percent": -97, "whole_band_gap_of_the_insulating_spin_eV": 0.57}, "structure": {"cell": {"a": 9.922, "b": 5.69, "c": 10.233, "beta": 106.9}, "sites": [["Ba", "4i", 0.1252, 0, 0.3888], ["Ba", "4i", 0.2951, 0, 0.86], ["Pd", "4i", 0.3971, 0, 0.2245], ["Rh", "2a", 0, 0, 0], ["Rh", "2d", 0, 0.5, 0.5], ["O", "4i", 0.1783, 0, 0.1528], ["O", "4i", 0.4039, 0, 0.6491], ["O", "8j", 0.0829, 0.2465, 0.9114], ["O", "8j", 0.1234, 0.2702, 0.6321]], "relaxed_in": "r²SCAN", "starting_structure": "a calculated one from the Alexandria database"}, "ground_state": {"method": "r²SCAN", "program": "dft", "energy_above_hull_meV_per_atom": 51}, "notes_on_the_results": {"notes": ["By their coarse meshes of k-points, the list's energies can be several meV off.", "The runs in the list of orders had another structure, spin state or filling of the orbitals than the ground state, so their energies don't measure the coupling of its spins.", "The polarisation is averaged over about 0.1 eV, and is negative since it favours the minority spin.", "The crystal's relaxation began in space group R-3m with 20 atoms in the primitive cell, and didn't keep that symmetry.", "This is the lowest state found from 22 collinear starts. The list's distances and energies, per magnetic atom, are from rougher runs with fewer k-points, on one structure from earlier in the search, far from the final one. With the full k-points, the best other state (spins opposed in 2/3 of the pairs at 5.71 Å and 2/3 at 10.34 Å) lies 9.5 meV per magnetic atom higher. Relaxing the crystal in its magnetic order failed or led to another order, so its structure is not its own minimum. The atoms that count as magnetic here are half of the Rh.", "Parallel spins gain 482 meV per magnetic atom on leaving the crystal's symmetry, under which the electrons share a degenerate level's orbitals equally. That comes from filling some of those orbitals rather than others, together with the distortion, and mostly from the filling if the atoms hardly move.", "It is a half-metal, with its gap in the majority spin.", "The ground state leaves out spin–orbit coupling, which is strong on Rh, and can change or remove the moments, and with them the order and any gap."]}}